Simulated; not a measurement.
{"property": "capture of carriers at a defect's level", "host": "wurtzite AlN", "formula": "AlN", "space_group": "P6_3mc", "defect": "Mg on a site of Al next to Zr on a site of Al", "symbol": "Mg_Al–Zr_Al", "level": "(0/-1)", "series": ["Capture at the levels of Mg_Al–Zr_Al in wurtzite AlN", "Capture at the (0/-1) level of Mg_Al in wurtzite AlN, alone and with a neighbouring defect", "Capture at the (0/-1) level of Zr_Al in wurtzite AlN, alone and with a neighbouring defect"], "method": "Every value is calculated by DFT, and not measured, in our plane-wave PAW DFT code. Each is under its method's name: the screened hybrid HSE06; DD-r²SCAN, which is r²SCAN with a share of 1/ε∞ = 0.236 of unscreened exact exchange; the middle-range hybrid HISS; or plain r²SCAN, whose gap is too narrow. The cell has 160 sites, on r²SCAN's lattice, with one mean-value k-point and smooth cutoffs centred on 480 eV (HSE06 and HISS) and 510 eV (DD-r²SCAN and r²SCAN). Each charge's start came from a search of many sites, shapes and spins in r²SCAN and HSE06, on an earlier build. HSE06 relaxed those starts. To find two states that a downhill path joins, one charge's structure is then given the other charge and relaxed. Each method relaxed both states at those spins, and followed each along the line through the minima, with closed shells kept unpolarised. Lower electronic states were searched for at both minima's structures, and not at the other points. The points take a looser SCF tolerance than the default, which moved a test's energy by under 0.2 meV. Where the carrier leaves its orbital on the defect, the difference of the two curves is extended as a straight line. Levels have Kumagai and Oba's correction (Phys. Rev. B 89, 195205), and count from that method's own band edges. The ions beyond the cell are added, as a second vibration that a point charge displaces, to the relaxation energies, Huang–Rhys factors, light, barriers and cross-sections. Cross-sections follow Alkauskas, Yan and Van de Walle (Phys. Rev. B 90, 075202), on each method's anharmonic curves. All take HSE06's electron–phonon coupling with the bands within 26 meV of the edge, uncorrected for the cell's charge, and a point charge's Sommerfeld factor at HSE06's harmonic mean mass. That analysis is by our own code. There is no spin–orbit coupling, dispersion term, vibrational entropy or narrowing of the gap by vibrations.", "lab_check": {"result": "This kind missed most of the marks that were set before it was compared with measurements. Only its levels passed. The figures are HSE06's, mostly for Si, Ge and GaN, and no gate oxide or silicon nitride was checked.", "levels": "Passed in HSE06 and DD-r²SCAN, and missed in the other two. 55 of 57 were found, and missed by 0.13 eV on average (10% of the gap), and by up to 0.67. DD-r²SCAN's missed by 0.13, HISS's by 0.18 and r²SCAN's by 0.28. Differences within a host missed by 0.14 eV, which is 90% of their mean size, though those over 0.2 eV had the right sign in 93% of pairs. The only three in oxides (Ga₂O₃ and ZnO) were all about 0.4 eV too shallow (34 to 71% of their depth). HSE06's gaps of GaN and AlN are 8% too narrow, and the other hybrids' 5 to 16% too wide. Oxides' gaps may be further off.", "relaxation_energies": "Missed. 20 were too large by 0.17 eV on average (53% of the measured mean), as an offset and not a factor, and the other hybrids' were larger still. In GaN about 0.07 eV of that comes from how the measured ones are defined. Changes within a host were good to 28%, and those over 0.1 eV had the right sign in 96% of pairs. Ten phonon energies were 37% too low, largely as they leave out the ions beyond the cell.", "light": "Missed. All 16 energies were too low, by 0.45 eV on average (17%; DD-r²SCAN's missed by 12% and HISS's by 11%) and by up to 1.3 in ZnO, though changes over 0.2 eV within a host all had the right sign. Ten widths in GaN were within 11% on average, but their order was unreliable.", "cross_sections": "Missed badly. 30 of 44 got a value. The 16 that release under three times their relaxation energy were off by a median factor of 10, and by up to 10⁵. The other 14 were off by a median factor of about 6,000, and by up to 10¹⁰ or more, nearly all too low, as were all 7 at attractive centres.", "barriers": "Missed. The cross-sections' own had a value for only 11, which missed by 0.02 eV on average, or as much as their size. Of the 16 classical barriers on the curves, 8 were under 0.1 eV, and the rest were 0.12 to 2.3 eV. So a high barrier or a small cross-section here doesn't show that the real capture is slow."}, "known_error": "A random sample, of 69 levels of 25 defects, was repeated in HSE06 in a cell about twice as large, at one k-point. In gaps over 2 eV the levels moved by 0.3% of the gap on average, the relaxation energies by 1.5% of their mean and the barriers by 5% of theirs. In narrower gaps those were 1.3%, 7% and 27%, the last mostly in a few cases. Cross-sections typically moved under twofold, but at worst by over 10⁵ (in Ge). By the later, fuller set of those repeats, about one in nine distances between the minima, and one in seven Huang–Rhys factors, moved by 10% or more. Searching 26 crossings in all coordinates changed their barriers by about 20% of their mean, and lowered 5 by over 0.1 eV. In a small cell, VASP's HSE06 repeated 172 sums of the two relaxation energies to 0.3% of their mean in the wider gaps, and to 0.5% in the narrower. In one more it ended in another electronic state, and was 55% higher. A barrier that rests on an extended curve is rough. Searching 61 defects again, with three times the random moves, found a lower state at 7 of their 183 stable charges (4%).", "definitions": "Q is the mass-weighted distance along the straight line from the higher charge's minimum (x = 0) to the lower's (x = 1). A charge's relaxation energy is its energy at the other's structure above its own minimum. Its phonon energy is from the cell's curvature along Q about that minimum, and its Huang–Rhys factor counts the phonons in its relaxation. A barrier on the curves is the least classical energy at which the two states meet, with the carrier at its band's edge. Tunnelling or a crossing off the line can make a real activation energy far lower, and a repulsive centre's field adds to it. Marcus's is (released − λ)²/4λ, for the mean relaxation energy λ, where the two are within twofold. A capture is inverted if it releases more than the final charge's relaxation energy. Light's energies are vertical ones, between the level and that band's edge. They're given where they lie in the gap and both charges keep the carrier on the defect, and don't show that it glows. A width is at half height, for a Gaussian. It takes one vibration along the line for all those in the cell, and so is narrower than they would give wherever soft and stiff ones both take part. A cross-section is for direct capture by many phonons alone, into one final structure, and is the coefficient over √(3kT/m), with the density-of-states mass. It leaves out capture through excited or hydrogen-like states, other vibrations, Auger capture and light, so a real one can be far larger. The carrier is taken to be in its band, though many oxides trap holes by themselves. A host's atom between the sites, with an empty site beside it, has sometimes just swung aside by about 1 Å, with its bonds whole. A small v is a vacancy.", "band_gap_eV": {"HSE06": 5.59, "DD-r²SCAN": 6.65, "HISS": 6.62, "r²SCAN": 4.91}, "level_above_valence_band_eV": {"HSE06": 5.04, "DD-r²SCAN": 5.55, "HISS": 5.52, "r²SCAN": 4.52}, "distance_between_the_minima_u½Å": {"HSE06": 1.81, "DD-r²SCAN": 1.8, "HISS": 1.77, "r²SCAN": 1.8}, "longest_move_of_an_atom_Å": {"HSE06": 0.16, "DD-r²SCAN": 0.16, "HISS": 0.16, "r²SCAN": 0.16}, "part_of_each_relaxation_energy_from_ions_beyond_the_cell_eV": 0.2, "states": [{"charge": 0, "net_spin_μB": 0, "structure_in_HSE06": "One Mg lies on a 4-fold site of Al, with 4 N at 1.99 to 2.08 Å. One Zr lies on a 4-fold site of Al, with 5 N at 1.98 to 2.90 Å. Those two atoms are 3.09 Å apart.", "relaxation_energy_eV": {"HSE06": 0.78, "DD-r²SCAN": 0.83, "HISS": 0.86, "r²SCAN": 0.76}, "phonon_energy_meV": {"HSE06": 40, "DD-r²SCAN": 42, "HISS": 44, "r²SCAN": 40}, "Huang_Rhys_factor": {"HSE06": 16.0, "DD-r²SCAN": 17.0, "HISS": 17.0, "r²SCAN": 16.0}}, {"charge": -1, "net_spin_μB": 1, "structure_in_HSE06": "One Mg lies on a 4-fold site of Al, with 4 N at 1.99 to 2.06 Å. One Zr lies on a 4-fold site of Al, with 5 N at 1.99 to 2.73 Å. Those two atoms are 2.94 Å apart.", "relaxation_energy_eV": {"HSE06": 0.75, "DD-r²SCAN": 0.81, "HISS": 0.83, "r²SCAN": 0.72}, "phonon_energy_meV": {"HSE06": 37, "DD-r²SCAN": 39, "HISS": 41, "r²SCAN": 37}, "Huang_Rhys_factor": {"HSE06": 16.0, "DD-r²SCAN": 17.0, "HISS": 17.0, "r²SCAN": 16.0}}], "electron_capture": {"reaction": "Mg_Al–Zr_Al(0) + e⁻ → Mg_Al–Zr_Al(-1)", "centre": "neutral", "energy_released_eV": {"HSE06": 0.55, "DD-r²SCAN": 1.09, "HISS": 1.1, "r²SCAN": 0.39}, "barrier_on_the_curves_eV": {"HSE06": 0.01, "DD-r²SCAN": 0.03, "HISS": 0.02, "r²SCAN": 0.04}, "Marcus's_barrier_eV": {"HSE06": 0.02, "DD-r²SCAN": 0.02, "HISS": 0.02, "r²SCAN": 0.04}, "emitted_light_eV": {"DD-r²SCAN": 0.28, "HISS": 0.26}, "absorbed_light_that_frees_the_carrier_eV": {"HSE06": 1.34, "DD-r²SCAN": 1.93, "HISS": 1.95, "r²SCAN": 1.15}, "doubts_on_the_cross_section": "The coupling along the line is very weak, as it is where symmetry forbids it, so other vibrations, or a band just past the edge, may carry the capture.", "direct_multiphonon_cross_section_at_300_K_cm²": {"HSE06": 5.3e-18, "DD-r²SCAN": 4.7e-18, "HISS": 5e-18, "r²SCAN": 1.9e-18}, "its_range_among_the_hybrids_in_decades": 0.1, "in_HSE06": {"coupling_eV_per_u½Å": 0.0014, "coupling_taken_at": "Mg_Al–Zr_Al(-1)", "Sommerfeld_factor_at_300_K": 1.0, "coefficient_at_300_K_cm³_per_s": 1.1e-10, "cross_section_cm²": {"150 K": 8.1e-18, "450 K": 4e-18}, "its_activation_energy_near_300_K_eV": -0.02}}, "hole_capture": {"reaction": "Mg_Al–Zr_Al(-1) + h⁺ → Mg_Al–Zr_Al(0)", "centre": "attractive", "energy_released_eV": {"HSE06": 5.04, "DD-r²SCAN": 5.55, "HISS": 5.52, "r²SCAN": 4.52}, "barrier_on_the_curves_eV": {"HSE06": "over 2.5", "DD-r²SCAN": "over 2.5", "HISS": "over 2.5", "r²SCAN": "over 2.5"}, "Marcus's_barrier_eV": {"HSE06": "over 2.5", "DD-r²SCAN": "over 2.5", "HISS": "over 2.5", "r²SCAN": "over 2.5"}, "emitted_light_eV": {"HSE06": 4.26, "DD-r²SCAN": 4.72, "HISS": 4.66, "r²SCAN": 3.76}, "its_width_at_0_K_eV": {"HSE06": 0.49, "DD-r²SCAN": 0.51, "HISS": 0.52, "r²SCAN": 0.49}, "absorbed_light_that_frees_the_carrier_eV": {"DD-r²SCAN": 6.36, "HISS": 6.35}, "doubts_on_the_cross_section": "In HSE06 the capture releases over three times its relaxation energy, where one vibration gives far too little, and other routes usually take over. An attractive centre often captures much faster through its hydrogen-like states.", "direct_multiphonon_cross_section_at_300_K_cm²": {"HSE06": "under 1e-24", "DD-r²SCAN": "under 1e-24", "HISS": "under 1e-24", "r²SCAN": "under 1e-24"}, "in_HSE06": {"coupling_eV_per_u½Å": 0.0006, "coupling_taken_at": "Mg_Al–Zr_Al(0)", "Sommerfeld_factor_at_300_K": 16.0}}, "agreement_between_methods": {"the_level_lies": {"in the gap's upper half": "HSE06, DD-r²SCAN, HISS and r²SCAN"}, "the_lower_barrier_on_the_curves_is": {"the electron's": "HSE06, DD-r²SCAN, HISS and r²SCAN"}, "the_electron's_capture_is": {"not inverted": "HSE06 and r²SCAN", "inverted": "DD-r²SCAN and HISS"}, "the_hole's_capture_is": {"inverted": "HSE06, DD-r²SCAN, HISS and r²SCAN"}, "range_of_λ_among_the_hybrids_as_percent_of_its_mean": 10}, "atoms_in_HSE06": {"orbital_that_takes_the_carrier": "By Löwdin's projections at x = 0.5 and one k-point, which can make like atoms differ, it has 71% on Zr1 (mostly d), and 2% on the half of the atoms that is furthest from the defect.", "bonds_and_near_distances_that_change_most_Å_from_0_to_-1": ["N4–Zr1 2.898 → 2.729", "N7–Zr1 2.082 → 2.248", "N6–Zr1 2.044 → 2.126", "N5–Zr1 2.040 → 2.122", "N6–Al2 1.883 → 1.838", "Al1–N5 1.883 → 1.838"], "columns": "atom | place at x = 0, in Å from the defect's middle | move to x = 1, in Å | moments at x = 0 and 1, in μB | Bader charges likewise", "nearest_atoms": ["Mg1 | 0.81 0.47 -1.23 | 0.01 0.01 0.01 | 0.00 0.02 | 1.68 1.68", "Zr1 | -0.81 -0.47 1.23 | 0.07 0.03 -0.15 | 0.00 0.60 | 2.34 1.96", "N1 | 0.88 0.51 0.84 | 0.09 0.05 -0.01 | 0.00 0.00 | -2.20 -2.25", "N2 | 2.44 -0.54 -1.77 | 0.01 0.00 -0.01 | 0.00 0.00 | -2.46 -2.47", "N3 | 0.76 2.39 -1.77 | 0.00 0.01 0.00 | 0.00 0.00 | -2.46 -2.47", "N4 | -0.92 -0.53 -1.66 | -0.01 0.00 0.03 | 0.00 0.01 | -2.45 -2.46", "N5 | -2.51 0.53 0.70 | -0.07 0.02 -0.01 | 0.00 0.04 | -2.28 -2.36", "N6 | -0.80 -2.44 0.70 | -0.03 -0.08 -0.01 | 0.00 0.04 | -2.28 -2.36", "N7 | -0.81 -0.47 3.31 | 0.01 0.01 0.02 | 0.00 0.04 | -2.29 -2.38", "Al1 | -3.98 -0.45 1.35 | 0.00 0.00 0.01 | 0.00 0.01 | 2.48 2.48", "Al2 | -2.39 -3.22 1.34 | 0.00 0.00 0.01 | 0.00 0.01 | 2.48 2.48"]}, "curves_in_HSE06": {"columns": "x | Q in u½Å | the cell's energy in eV above its own minimum, of Mg_Al–Zr_Al(0) | of Mg_Al–Zr_Al(-1). Brackets mark a point that the curve leaves out, as one charge's electrons are changing their state there or before it, and a dash one that wasn't obtained.", "points": ["-1.87 | -3.40 | 2.621 | –", "-1.41 | -2.56 | 1.418 | –", "-0.95 | -1.72 | 0.616 | –", "-0.48 | -0.87 | 0.150 | (1.169)", "0.00 | 0.00 | 0.000 | 0.550", "0.25 | 0.45 | 0.039 | 0.311", "0.50 | 0.91 | 0.151 | 0.138", "0.75 | 1.36 | 0.335 | 0.035", "1.00 | 1.81 | 0.584 | 0.000", "1.50 | 2.73 | 1.275 | 0.139", "2.05 | 3.71 | 2.282 | 0.598", "2.60 | 4.72 | 3.578 | 1.398", "3.19 | 5.79 | 5.216 | 2.599"]}, "host_crystal": {"primitive_cell_Å": ["3.1071 0.0000 0.0000", "-1.5536 2.6908 0.0000", "0.0000 0.0000 4.9789"], "supercell_matrix": [[-4, 0, 0], [1, -2, 2], [2, 5, 0]], "nearest_image_Å": 12.4, "means_over_directions_in_r²SCAN": {"optical_permittivity": 4.24, "static_permittivity": 8.23, "mean_longitudinal_optical_phonon_meV": 113}, "masses_of_one_band_and_valley_in_HSE06": {"electron": {"density_of_states": 0.3, "harmonic_mean": 0.3}, "hole": {"density_of_states": 1.6, "harmonic_mean": 0.64}}}, "run_times": ["HSE06 relaxation and search for lower electronic states in our DFT code, 3 runs (160 atoms): 20 to 26 s each on one H100.", "HSE06 in our DFT code: both charges' relaxations, the points of both curves, and the searches for lower electronic states (160 atoms): 126 s on one H100.", "HSE06 relaxation of the perfect supercell, and band edges in the primitive cell, in our DFT code (160 atoms): 16 s on one H200.", "HSE06 electron–phonon couplings with the band edges in our DFT code (160 atoms): 104 s on one H100.", "DD-r²SCAN in our DFT code: both charges' relaxations, the points of both curves, and the searches for lower electronic states (160 atoms): 231 s on one H100.", "DD-r²SCAN relaxation of the perfect supercell, and band edges in the primitive cell, in our DFT code (160 atoms): 17 s on one H200.", "HISS in our DFT code: both charges' relaxations, the points of both curves, and the searches for lower electronic states (160 atoms): 192 s on one H100.", "HISS relaxation of the perfect supercell, and band edges in the primitive cell, in our DFT code (160 atoms): 34 s on one H200.", "r²SCAN in our DFT code: both charges' relaxations, the points of both curves, and the searches for lower electronic states (160 atoms): 437 s on 32 vCPUs (Intel Xeon 6975P-C).", "r²SCAN relaxation of the perfect supercell, and band edges in the primitive cell, in our DFT code (160 atoms): 12 s on one H200."]}